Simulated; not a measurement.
{"formula": "RbV2Br6", "space_group": "C2/m", "property": "magnetic ordering temperature, exchange couplings and magnons", "method": {"name": "r²SCAN linear response, with a classical Monte Carlo", "program": "The DFT code and UppASD 6.0.2"}, "notes": ["These values belong to the calculated collinear order, which may well not be the real one, and another order would have others.", "The spins are turned slightly, with all the electrons free to relax, and the energy is mapped on E = −Σ J e·e over pairs of unit vectors, so a positive J favours parallel spins.", "The response leaves out the U with which the crystal was relaxed.", "The Curie–Weiss temperature is much rougher than an ordering temperature, and can have the wrong sign where couplings compete.", "A coupling's neighbours are the number of such pairs that an atom of its first site has, on average.", "The remaining notes are on the crystal's structure and ground state.", "r²SCAN+U+rVV10 can choose the wrong magnetic order, or give one to a crystal that really has none.", "With a U, an order of the d orbitals can distort a crystal far more than it really does."], "caution": "Some of these results are doubtful; see the notes after them.", "values": {"curie_temperature_K": 67, "mean_field_temperature_K": 146, "curie_weiss_temperature_K": 146, "model_keeps_the_order": true, "magnon_bandwidth_meV": 57, "spin_wave_stiffness_meV_Å2": 39, "exchange_stiffness_pJ_per_m": 0.27, "mean_spins_with_what_they_induce_μB": {"V": 2.5}, "chief_couplings": [{"pair": "V–V", "distance_Å": 3.85, "neighbours": 2, "J_meV": 10.0}, {"pair": "V–V", "distance_Å": 3.87, "neighbours": 1, "J_meV": 14.3}, {"pair": "V–V", "distance_Å": 6.68, "neighbours": 4, "J_meV": 0.33}, {"pair": "V–V", "distance_Å": 6.68, "neighbours": 2, "J_meV": 0.25}, {"pair": "V–V", "distance_Å": 7.72, "neighbours": 1, "J_meV": 1.1}, {"pair": "V–V", "distance_Å": 7.72, "neighbours": 2, "J_meV": 0.2}, {"pair": "V–V", "distance_Å": 8.51, "neighbours": 4, "J_meV": 0.01}]}, "structure": {"cell": {"a": 6.68, "b": 11.587, "c": 7.568, "beta": 90.44}, "sites": [["Rb", "2a", 0, 0, 0], ["V", "4h", 0, 0.3329, 0.5], ["Br", "4i", 0.373, 0, 0.3018], ["Br", "8j", 0.183, 0.1827, 0.6947]], "relaxed_in": "r²SCAN+U+rVV10 (U = 1 eV on V)", "starting_structure": "a calculated one from the Alexandria database"}, "ground_state": {"method": "r²SCAN+U+rVV10", "program": "dft", "energy_above_hull_meV_per_atom": 43, "magnetic_order": "ferromagnetic", "kind_of_order_is_decided_in_this_method": false}, "notes_on_the_results": {"notes": ["An oxide or a halide without a gap is often a false metal, whose couplings can be far from the real crystal's.", "In this calculation it is a metal.", "All of one atom's couplings add up to: V +37.7 meV. The model fades them out between 12 and 24 Å, and each sum is of the faded ones, though the chief couplings are given whole.", "In the model this order is stable against every small turn, so no spiral, canting or other order lies lower.", "In one direction its order has next to no stiffness, since its layers or chains are hardly coupled or since couplings cancel, and a lone layer or chain of such spins never quite orders. So the Monte Carlo's figure is only an estimate: the temperature at which the order spreads across the finite sample that was simulated, or across one of its layers. Whether and where the real crystal orders would depend on its anisotropy and on quantum fluctuations, which are left out.", "The magnons are from linear spin-wave theory without anisotropy. Their stiffness is the geometric mean of three principal values that run from 3.3 to 160 meV Å². The higher magnons would be broadened by the electrons' spin flips.", "The response is on a k-mesh of 300 points, with a smearing of 0.1 eV.", "A metal's distant couplings converge slowly. In our test on 142 metals of up to 16 atoms, by the force theorem, a k-mesh 1.5 times as fine, with the couplings faded out by 36 Å, changed the mean-field temperature by a median 1%. It changed those stiffnesses and magnon speeds that we would give as values by a median 3%, and one in ten by over 14%, and it reversed the order's stability against small turns in 9 of the metals.", "The remaining notes are on the crystal's structure and ground state.", "The crystal's structure is within 0.1 Å of space group P-31m.", "The crystal's relaxation began in space group P-31m with 9 atoms in the primitive cell, and didn't keep that symmetry.", "The magnetic order is undecided, since the lowest states are too close to rank with confidence.", "The crystal comes out as a metal with its U, which suits insulators: a U favours moments, and an order of charges or orbitals that would open a gap can be missed."]}, "run_times": {"this_property": ["r²SCAN single point (9 atoms, 48 k-points, spin-polarised, light settings): 27 s on 4 vCPUs (Intel Xeon).", "r²SCAN single point with exchange couplings (9 atoms, 300 k-points, spin-polarised): 18 min on 4 vCPUs (Intel Xeon).", "UppASD, classical Heisenberg Monte Carlo temperature scan with the model's ground state and spin waves (2 spins and 388 couplings per cell, supercells of some thousands of spins): 3.1 min on 2 vCPUs (AMD EPYC).", "Together these used 79 vCPU-minutes."]}}